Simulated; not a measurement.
{"formula": "Li2P2S6", "space_group": "C2/m", "property": "electric field gradients and quadrupole couplings", "method": {"name": "r²SCAN", "program": "dft", "known_error": "In our tests on 74 crystals, 83 quadrupole couplings of various elements lay typically 10% from the measured ones, and within 25% four times in five, though small ones can be far off."}, "notes": ["The gradients are for atoms at rest. Vzz is the tensor's principal value of largest size. A coupling is the size of eQVzz/h, for the isotope's tabulated quadrupole moment Q (Stone, IAEA, INDC(NDS)-0833, 2021). A site's number counts its element's sites in the structure's order.", "The remaining notes are on the crystal's structure and ground state.", "The gap in r²SCAN is typically 20 to 30% too narrow, by our tests."], "values": {"sites": {"Li": {"Vzz_1e21_V_per_m2": 0.155, "asymmetry": 0.11, "Vzz_axis": "along c", "isotope": "7Li", "quadrupole_coupling_size_MHz": 0.15, "highest_NQR_line_MHz": 0.075}, "P": {"Vzz_1e21_V_per_m2": -4.36, "asymmetry": 0.62}, "S1": {"Vzz_1e21_V_per_m2": -20.6, "asymmetry": 0.63, "isotope": "33S", "quadrupole_coupling_size_MHz": 34.6, "highest_NQR_line_MHz": 18.4}, "S2": {"Vzz_1e21_V_per_m2": 19.5, "asymmetry": 0.08, "isotope": "33S", "quadrupole_coupling_size_MHz": 32.7, "highest_NQR_line_MHz": 16.4}, "S3": {"Vzz_1e21_V_per_m2": 19.6, "asymmetry": 0.14, "isotope": "33S", "quadrupole_coupling_size_MHz": 32.9, "highest_NQR_line_MHz": 16.5}}}, "structure": {"cell": {"a": 11.231, "b": 7.065, "c": 6.61, "beta": 125.88}, "sites": [["Li", "4g", 0, 0.2423, 0], ["P", "4i", 0.1519, 0, 0.5769], ["S", "4h", 0, 0.2205, 0.5], ["S", "4i", 0.1943, 0, 0.3226], ["S", "4i", 0.3199, 0, 0.9344]], "relaxed_in": "r²SCAN", "starting_structure": "a measured one from the Crystallography Open Database"}, "ground_state": {"method": "r²SCAN", "program": "dft", "energy_above_hull_meV_per_atom": 16, "magnetic_order": "none"}, "run_times": {"this_property": ["r²SCAN single point with electric field gradients (10 atoms, 192 k-points): 10 s on 4 vCPUs (AMD EPYC)."]}}